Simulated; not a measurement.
{"title": "Si dissolved in V₂N", "series": ["Guests in V₂N, between the sites", "Guests in V₂N, on the N site", "Guests in V₂N, on the V site", "Si in conducting nitrides, between the sites", "Si in conducting nitrides, on a metal's site", "Si in conducting nitrides, on a non-metal's site"], "method": "Plane-wave PAW DFT in our DFT code, in a neutral periodic cell of the ideal crystal, of fixed size, at 0 K, with no zero-point energy or spin–orbit coupling. The learned potential PET-MAD-S 1.6 proposed starting structures, and gives none of the values. r²SCAN relaxed them with quicker settings: a 2×2×2 k-mesh, a smearing of 0.2 eV, coarser grids, larger cores for a host's late metals, and plane waves that fade out around 390 eV. r²SCAN's energies are single points at those structures, on a 6×6×6 mesh (interpolated from a coarser one) with that cutoff at 510 eV and a search for lower electronic and magnetic states, and are extrapolated from a smearing of 0.1 eV to none. PBEsol, RPBE and optB86b-vdW gave single points on the coarse mesh, with spin only where r²SCAN has moments and with those structures stretched to each one's own lattice, and take r²SCAN's correction for the mesh.", "definitions": "A solution energy is that of putting one guest atom in the crystal, and is positive where that costs energy. The guest comes from diamond-cubic Si. A removed host atom goes to a reservoir at either of two limits. Each is where the host meets that pure element (body-centred cubic V; N₂ gas) or, if that comes first, where the other element's vacancies cost nothing. Each method has its own limits, which are named as in r²SCAN. These are outer bounds, which ignore antisites, the host's other compounds and any that the guest would form. A relaxation volume is by how much the defect would swell the crystal at a fixed shape (which the bulk modulus also assumes), from the cell's pressure. The strain energy is roughly what that swelling would take off the solution energy, and hasn't been taken off. A route's highest saddle includes the making of any vacancy, and so is its activation energy in equilibrium, along its easiest direction. Routes and sites that aren't listed aren't compared, and may be lower.", "known_errors": "These solution energies haven't been checked against measurements. Interstitials' barriers in compounds haven't been checked against measurements. In compounds, activation energies were on average 51% off the measured ones, and 9 of 10 were too high. That misses our mark for the values. In tests, a final mesh 1.6 times as dense moved 9 solution energies by 0.03 eV on average (0.9% of their size, and 0.06 eV at most). Cells of twice the size moved 15 solution energies by 0.05 eV on average (1.4% of their size, and 0.19 eV at most). VASP in our DFT code's place moved 9 solution energies by 0.01 eV on average (0.3% of their size, and 0.03 eV at most).", "host": {"name": "V₂N", "structure": "ε-Fe₂N type, a hexagonal metal with half its octahedral holes filled", "space_group": "P-31m (162)", "r²SCAN lattice constants, Å": [4.876, 4.876, 4.515], "r²SCAN bulk modulus, GPa": 287, "supercell": "108 sites, at least 10.75 Å from their images", "formation energy, eV per atom": {"r²SCAN": -1.1, "PBEsol": -1.12, "RPBE": -0.85, "optB86b-vdW": -1.1}, "r²SCAN mean Bader charges, e": {"V": 0.89, "N": -1.79}, "r²SCAN chemical potentials, in eV from the pure elements'": {"V-rich": {"V": 0.0, "N": -3.29}, "N-rich": {"V": -1.64, "N": 0.0}}}, "sites": {"on the V site": {"solution energy, eV": {"against pure V": {"r²SCAN": 2.73, "PBEsol": 2.34, "RPBE": 2.47, "optB86b-vdW": 2.53}, "V-rich": {"r²SCAN": 2.73, "PBEsol": 2.34, "RPBE": 2.47, "optB86b-vdW": 2.53}, "N-rich": {"r²SCAN": 1.09, "PBEsol": 0.65, "RPBE": 1.2, "optB86b-vdW": 0.88}}, "agreement": "r²SCAN, PBEsol, RPBE and optB86b-vdW put its value against pure V from 2.34 to 2.73 eV, a spread of 14% of r²SCAN's value.", "in r²SCAN": {"guest's nearest atoms' distances, Å": {"N": [2.05, 2.05, 2.05], "V": [2.62]}, "guest's Bader charge, e": 0.54, "guest's Bader volume, Å³": 12.4, "guest's moment, μB": 0.0, "relaxation volume, Å³": -0.3, "those distances in the perfect crystal, Å": {"N": [1.98, 1.98, 1.98]}, "guest's distance from the site, Å": 0.08, "largest move of a host atom, Å": 0.13, "strain energy of the fixed cell, eV": 0.0, "atoms around the guest (x y z from it, Å)": "N -0.79 -1.44 -1.23; N -0.86 1.49 1.11; N 1.64 -0.04 -1.23; V 0.79 -1.37 2.09; V -1.63 -0.01 2.12; V 0.83 1.41 2.13; V -2.42 -1.40 -0.07; V 2.42 1.39 -0.07; V -0.01 -2.81 -0.08; V -1.59 -0.02 -2.32; V 2.45 -1.40 -0.08; V 0.82 1.37 -2.32; V -2.45 1.40 -0.06; V 0.01 2.82 -0.06; V 0.83 -1.43 -2.38; N 1.64 -2.83 1.04; N -3.24 0.00 -1.21; N 1.62 2.81 -1.21"}}, "on the N site": {"solution energy, eV": {"against pure N": {"r²SCAN": 5.55, "PBEsol": 5.77, "RPBE": 4.78, "optB86b-vdW": 5.65}, "V-rich": {"r²SCAN": 2.27, "PBEsol": 2.4, "RPBE": 2.24, "optB86b-vdW": 2.36}, "N-rich": {"r²SCAN": 5.55, "PBEsol": 5.77, "RPBE": 4.78, "optB86b-vdW": 5.65}}, "agreement": "r²SCAN, PBEsol, RPBE and optB86b-vdW put its value against pure N from 4.78 to 5.77 eV, a spread of 18% of r²SCAN's value.", "in r²SCAN": {"guest's nearest atoms' distances, Å": {"V": [2.23, 2.23, 2.23, 2.23, 2.23, 2.23]}, "guest's Bader charge, e": -1.12, "guest's Bader volume, Å³": 16.3, "guest's moment, μB": 0.0, "relaxation volume, Å³": 13.3, "those distances in the perfect crystal, Å": {"V": [1.98, 1.98, 1.98, 1.98, 1.98, 1.98]}, "guest's distance from the site, Å": 0.0, "largest move of a host atom, Å": 0.29, "strain energy of the fixed cell, eV": 0.14, "atoms around the guest (x y z from it, Å)": "V -1.81 -0.16 1.30; V -1.04 -1.48 -1.30; V 1.81 -0.16 -1.30; V -0.76 1.65 -1.30; V 0.76 1.65 1.30; V 1.05 -1.48 1.30; N -2.51 -1.45 0.00; N 0.00 2.90 0.00; N 2.51 -1.45 0.00; V -1.63 -2.84 1.15; V -1.65 2.83 1.15; V 1.63 -2.84 -1.15; V -3.28 0.01 -1.15; V 1.65 2.83 -1.15; V 3.28 0.01 1.15", "each Wyckoff site's energy over the lowest, with the quicker settings, eV": [["1a", 0.31], ["2d", 0.0]]}}, "added, as an interstitial": {"solution energy, eV": {"r²SCAN": 4.1, "PBEsol": 4.03, "RPBE": 3.93, "optB86b-vdW": 3.96}, "agreement": "r²SCAN, PBEsol, RPBE and optB86b-vdW put it from 3.93 to 4.10 eV, a spread of 4% of r²SCAN's value.", "in r²SCAN": {"form": "The guest lies off the sites, 1.08 Å from the nearest. Empty or shared sites: N (1.1 Å from the guest), V (1.5 Å from the guest). An atom of V (2.2 Å from the guest) lies off the sites, 1.92 Å from an atom of N. An atom of N (3.2 Å from the guest) lies off the sites, 1.95 Å from an atom of V.", "guest's nearest atoms' distances, Å": {"V": [2.16, 2.17, 2.23, 2.59, 2.62, 2.69, 2.72, 2.74]}, "guest's Bader charge, e": -0.96, "guest's Bader volume, Å³": 15.9, "guest's moment, μB": 0.0, "relaxation volume, Å³": 15.6, "atoms around the guest (x y z from it, Å)": "V 0.78 1.99 0.29; V 0.75 -2.04 -0.08; V -2.18 -0.38 0.27; V 1.51 -0.12 -2.09; V -0.92 1.31 -2.08; V 1.50 -0.09 2.24; V -0.90 -1.54 -2.06; V -0.92 1.28 2.24; V -0.92 -1.50 2.23; N 2.39 1.36 1.22; N 2.38 -1.59 -1.09; V 3.08 -0.13 0.08; N -0.15 2.86 -1.15; N -2.61 1.30 1.20; N -0.12 -0.12 -3.16; V -1.76 2.72 0.07; N -2.63 -1.63 -1.12; N -0.15 -3.06 1.24; N -0.12 -0.12 3.41", "strain energy of the fixed cell, eV": 0.2}}}, "compared": {"V-rich": {"lowest of these sites": {"r²SCAN": "N site", "PBEsol": "V site", "RPBE": "N site", "optB86b-vdW": "N site"}, "each route's highest saddle over the guest on its lowest site, eV": {"as an interstitial": {"r²SCAN": 4.08, "PBEsol": 3.65, "RPBE": 3.7, "optB86b-vdW": 3.54}, "by V vacancies": {"r²SCAN": 5.32, "PBEsol": 5.14, "RPBE": 4.71, "optB86b-vdW": 5.05}}, "lowest of these routes": {"r²SCAN": "as an interstitial", "PBEsol": "as an interstitial", "RPBE": "as an interstitial", "optB86b-vdW": "as an interstitial"}}, "N-rich": {"lowest of these sites": {"r²SCAN": "V site", "PBEsol": "V site", "RPBE": "V site", "optB86b-vdW": "V site"}, "each route's highest saddle over the guest on its lowest site, eV": {"as an interstitial": {"r²SCAN": 5.26, "PBEsol": 5.34, "RPBE": 4.74, "optB86b-vdW": 5.02}, "by V vacancies": {"r²SCAN": 3.21, "PBEsol": 3.45, "RPBE": 3.2, "optB86b-vdW": 3.25}}, "lowest of these routes": {"r²SCAN": "by V vacancies", "PBEsol": "by V vacancies", "RPBE": "by V vacancies", "optB86b-vdW": "by V vacancies"}}}, "run_times": ["r²SCAN relaxation of the perfect supercell, in our DFT code (108 atoms): 55 s on 16 vCPUs (AMD EPYC).", "r²SCAN single points at the full cutoff, on the fine mesh with a search for lower electronic states, and on the coarse mesh, in our DFT code, 8 runs (108 to 109 atoms): 657 to 1,649 s each on 16 vCPUs (AMD EPYC, Intel Xeon).", "single points in PBEsol, RPBE, optB86b-vdW, in our DFT code, 4 runs (108 to 109 atoms): 103 to 1,070 s each on 8 vCPUs (AMD EPYC, AMD EPYC 9755, Intel Xeon).", "relaxations of a reference crystal or molecule in each functional, in our DFT code, 8 runs (1 to 9 atoms): 6 to 49 s each on 8 vCPUs (AMD EPYC).", "a search for single sites' forms with the learned potential PET-MAD-S 1.6, which only proposes structures, 2 runs (108 atoms): 115 to 295 s each on 4 vCPUs (AMD EPYC).", "r²SCAN relaxations of one site, in our DFT code, 2 runs (108 atoms): 73 to 997 s each on 8 vCPUs (AMD EPYC, Intel Xeon).", "a search for forms and paths with the learned potential PET-MAD-S 1.6, which only proposes structures (109 atoms): 2,481 s on 8 vCPUs (AMD EPYC).", "a stretch of the search for the lowest path, which is many r²SCAN relaxations and elastic bands, in our DFT code, 5 runs (109 atoms): 6 to 4,029 s each on 16 vCPUs (AMD EPYC, Intel Xeon).", "single points in HSE06, in our DFT code (109 atoms): 54 s on one H100."]}